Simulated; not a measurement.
{"material": "amorphous SiO₂/largely crystalline HfO₂ with an oxide layer of 75% Zr and 25% B", "family": "dipole layers between amorphous silica and largely crystalline hafnia", "design": {"dopant": "B", "codopant": "Zr", "share": 75}, "added_cations_1e14_per_cm2": {"B": 1.81, "Zr": 5.44}, "method": "Learned potentials made this structure. NEP89 quenched the two films, and PET-MAD relaxed them, and then, with every mass set to 25 u, melted the middle of the stack at 5000 K, held it at 3200 K for 4.5 ps, cooled it to 1400 K in 9 ps and then to 100 K, and relaxed it. r²SCAN at 500 eV (PAW, Γ point, dipole correction) then relaxed it for up to 12 steps, towards 0.12 eV/Å. Atoms tagged 0 stayed where the potentials put them, and those tagged 2 moved as one body. The undoped stacks' and crystalline oxides' values were calculated beforehand in the DFT code, with the same PAW files. A threshold shift is the vacuum step of a blank, which is the same stack with a layer of HfO₂, less this stack's.", "check_against_measurements": "This method missed its check: for six elements, differences between mean shifts were 0.32 V off, where 0.25 was allowed and predicting no change gives 0.44. That supports a large change's direction, and not its size. The other quantities are unchecked. No measured shift was compared for B. No measured shift was compared for Zr.", "limits": "There is no silicon channel, gate metal or fixed charge, and the layer was put at the interface by hand. The potentials have no explicit long-range electrostatics. PET-MAD's energies favour large dipoles more than r²SCAN's do, so it probably exaggerates differences between layers. The slab's free faces can set its gap. The melt's height is fixed by an assumed volume for each oxide, which the added thickness mostly repeats.", "note": "This is one small glass. Its step scatters from glass to glass by 0.6 to 1.2 V, depending on the layer, so only the mean of many is a prediction. A state's shares are as the DFT code divides it among the atoms, and another division would give other shares.", "zero_of_the_shifts": "The blank only adds HfO₂ to HfO₂, which should shift nothing, yet its vacuum step lies 0.26 ± 0.05 V from that of the stack with no layer, for an unknown cause. So the zero of these shifts is unsure by about that much, and those from the blank were mostly more negative than the measured ones. This layer's mean shift is negative from the blank and positive from the stack with no layer, so the calculation doesn't show which way it moves a threshold.", "threshold_shift_of_all_cells_V": {"mean": -0.106, "standard_error": 0.074, "cells": 128, "mean_from_the_stack_with_no_layer": 0.158}, "r2SCAN": {"vacuum_step_hafnia_less_silica_eV": -0.693, "slab_gap_eV": 4.172, "highest_filled_state_shares": {"O": 0.95, "Si": 0.0, "Hf": 0.05, "Zr": 0.01, "B": 0.0}, "lowest_empty_state_shares": {"O": 0.38, "Si": 0.02, "Hf": 0.16, "Zr": 0.44, "B": 0.01}, "threshold_shift_V": -1.693, "largest_force_left_eV_per_angstrom": 0.095, "dopants": {"B": {"effective_coordination_number": 2.98, "oxygen_bond_angstrom": 1.37, "share_of_its_oxygens_on_Si": 0.33, "share_of_its_oxygens_on_Hf": 0.33}, "Zr": {"effective_coordination_number": 5.22, "oxygen_bond_angstrom": 2.068, "share_of_its_oxygens_on_Si": 0.23, "share_of_its_oxygens_on_Hf": 0.74}}, "Si_O_Si_bridges": 42, "oxygens_on_one_Si": 12, "O_O_bonds": 0}, "structure_from_the_learned_potentials": {"cell_angstrom": [10.5, 10.5, 29.0], "elements": "O Si Si Si O O O Si O O O Si Si O Si O Si Si Si O Si O O Si O O O Si Si O O O O O Si O O Si O O Si O O O O Si O O Si O O O O Si O Si O O O Si Si O O Si O O O O O O O O Hf O O Hf O O O O Hf O O Hf Hf O Hf O O O Hf O Hf O O O O O Hf O Hf O O O Hf O O Hf O O Hf Hf O O Hf O O O O Hf Hf O O O O Hf O Hf O O Hf O O O Hf O O O Hf O Hf O O Hf O O O O O O O Zr Zr O Zr B O O O Zr Zr O B Zr O O O", "tags": "11100011111001000110111001011001110001011000001100101011000001110010000121212211121221122211111221212111221211112122221122111122221211222222112111111111111111111111111", "positions_angstrom": [[4.726, 2.472, 11.921], [4.099, 3.855, 11.362], [6.329, 7.472, 9.127], [1.159, 3.825, 5.906], [6.919, 7.622, 5.922], [6.469, 1.469, 6.143], [10.026, 4.309, 9.906], [8.919, 3.687, 11.024], [9.964, 3.735, 12.266], [8.03, 10.388, 11.0], [2.157, 9.205, 12.783], [8.874, 3.632, 6.232], [10.361, 4.846, 8.407], [1.461, 3.334, 18.02], [3.841, 4.795, 5.71], [1.033, 4.197, 7.493], [7.846, 0.888, 6.821], [7.42, 0.979, 9.948], [4.722, 10.057, 9.828], [4.77, 3.497, 5.311], [6.541, 5.719, 11.774], [10.435, 0.655, 10.458], [6.865, 3.421, 18.03], [8.081, 8.376, 6.806], [1.217, 0.791, 8.143], [7.703, 4.625, 11.517], [1.856, 8.238, 7.324], [1.334, 3.726, 16.408], [0.77, 10.294, 9.364], [8.982, 2.022, 6.525], [10.392, 9.069, 8.775], [5.04, 5.076, 11.807], [5.426, 8.619, 9.801], [1.586, 5.479, 14.05], [2.26, 1.358, 7.04], [3.602, 4.779, 7.309], [3.718, 9.927, 8.533], [9.541, 10.385, 11.622], [2.317, 4.683, 5.118], [8.114, 2.396, 10.419], [4.814, 2.096, 13.496], [7.567, 8.204, 8.365], [1.594, 2.268, 5.891], [10.159, 4.002, 5.28], [4.715, 6.122, 5.388], [6.066, 3.047, 6.194], [2.565, 4.024, 11.807], [5.797, 0.788, 9.861], [0.318, 7.854, 7.799], [0.245, 6.421, 8.573], [1.789, 9.356, 10.258], [8.157, 9.908, 6.264], [8.213, 1.498, 15.401], [4.162, 3.597, 8.251], [9.696, 0.503, 13.091], [3.619, 9.938, 12.766], [7.372, 3.883, 5.67], [3.384, 2.216, 7.852], [7.768, 0.681, 8.406], [3.17, 9.232, 7.157], [5.41, 7.195, 6.398], [4.067, 3.9, 9.775], [6.724, 6.607, 10.424], [1.251, 8.526, 11.572], [5.585, 6.609, 7.913], [2.811, 0.039, 6.264], [4.003, 10.286, 11.257], [9.612, 7.793, 6.678], [8.996, 4.578, 7.554], [4.389, 8.449, 6.466], [5.712, 3.369, 7.766], [4.677, 8.945, 13.474], [4.172, 0.004, 23.454], [1.668, 8.842, 20.285], [5.644, 0.005, 22.069], [2.958, 10.289, 19.755], [2.879, 8.761, 23.826], [8.164, 7.003, 21.874], [7.183, 8.826, 20.193], [3.612, 5.531, 19.161], [8.538, 4.139, 16.629], [8.167, 3.504, 21.876], [9.564, 1.815, 20.104], [4.172, 3.504, 23.456], [6.756, 5.257, 22.36], [9.26, 2.621, 17.843], [7.789, 7.791, 15.9], [5.639, 7.005, 22.067], [0.073, 1.754, 23.877], [0.072, 8.755, 23.879], [4.225, 8.159, 15.181], [7.67, 9.33, 14.692], [8.297, 3.391, 19.655], [8.264, 8.093, 17.826], [7.016, 5.05, 20.247], [2.918, 0.005, 21.868], [5.32, 8.753, 23.882], [2.831, 9.368, 15.622], [9.424, 3.504, 23.457], [6.984, 1.824, 20.155], [1.505, 5.258, 22.355], [4.466, 3.121, 19.091], [2.472, 4.859, 16.142], [5.276, 5.224, 16.688], [1.509, 1.756, 22.353], [0.388, 7.007, 22.064], [0.008, 0.125, 16.661], [6.759, 1.754, 22.362], [3.851, 8.433, 19.083], [4.654, 1.29, 16.588], [2.135, 7.043, 19.438], [5.47, 5.027, 18.614], [5.644, 3.505, 22.07], [8.767, 5.13, 18.447], [1.508, 8.757, 22.352], [0.393, 0.006, 22.063], [0.07, 5.256, 23.879], [5.317, 5.256, 23.882], [9.754, 8.31, 15.735], [2.625, 3.691, 19.705], [9.422, 7.005, 23.456], [8.17, 10.498, 21.876], [2.24, 0.452, 17.98], [1.324, 6.916, 11.528], [7.062, 0.081, 18.138], [8.245, 0.136, 19.816], [2.916, 3.507, 21.872], [9.426, 0.002, 23.456], [8.13, 5.257, 23.83], [8.133, 1.757, 23.831], [10.388, 8.593, 17.659], [2.876, 5.26, 23.826], [4.519, 3.446, 14.318], [6.3, 1.554, 13.903], [6.757, 8.755, 22.36], [2.912, 7.014, 21.87], [0.391, 3.507, 22.064], [2.88, 1.757, 23.825], [4.169, 7.006, 23.455], [5.32, 1.754, 23.882], [8.254, 6.834, 19.56], [1.851, 1.725, 20.144], [8.13, 8.754, 23.832], [2.845, 0.779, 16.102], [4.85, 0.207, 19.36], [5.738, 8.332, 16.463], [9.989, 10.088, 19.047], [6.586, 6.25, 13.312], [10.377, 4.261, 15.991], [7.134, 3.471, 15.089], [3.69, 0.855, 13.709], [0.287, 1.424, 18.422], [9.306, 10.364, 14.945], [6.23, 6.886, 18.775], [5.711, 1.676, 18.236], [2.582, 5.52, 14.96], [1.688, 2.332, 15.666], [10.169, 8.879, 11.761], [1.593, 7.59, 17.645], [5.746, 5.004, 14.816], [1.007, 5.06, 12.242], [7.689, 5.818, 15.738], [7.205, 2.12, 14.771], [5.773, 8.832, 18.557], [3.755, 6.251, 14.71], [10.15, 7.346, 19.357], [1.426, 5.231, 20.256]]}, "structure_after_r2SCAN": {"cell_angstrom": [10.5, 10.5, 29.0], "elements": "O Si Si Si O O O Si O O O Si Si O Si O Si Si Si O Si O O Si O O O Si Si O O O O O Si O O Si O O Si O O O O Si O O Si O O O O Si O Si O O O Si Si O O Si O O O O O O O O Hf O O Hf O O O O Hf O O Hf Hf O Hf O O O Hf O Hf O O O O O Hf O Hf O O O Hf O O Hf O O Hf Hf O O Hf O O O O Hf Hf O O O O Hf O Hf O O Hf O O O Hf O O O Hf O Hf O O Hf O O O O O O O Zr Zr O Zr B O O O Zr Zr O B Zr O O O", "tags": "11100011111001000110111001011001110001011000001100101011000001110010000121212211121221122211111221212111221211112122221122111122221211222222112111111111111111111111111", "positions_angstrom": [[4.603, 2.287, 11.821], [4.16, 3.768, 11.374], [6.325, 7.464, 9.128], [1.159, 3.825, 5.906], [6.919, 7.622, 5.922], [6.469, 1.469, 6.143], [10.047, 4.299, 9.902], [8.937, 3.67, 11.02], [10.015, 3.534, 12.209], [7.999, 10.432, 10.968], [2.045, 9.056, 12.681], [8.874, 3.632, 6.232], [10.361, 4.846, 8.407], [1.402, 2.789, 17.716], [3.841, 4.795, 5.71], [1.033, 4.197, 7.493], [7.846, 0.888, 6.821], [7.384, 1.015, 9.929], [4.728, 10.06, 9.797], [4.77, 3.497, 5.311], [6.616, 5.73, 11.831], [10.436, 0.641, 10.451], [6.751, 2.886, 17.713], [8.081, 8.376, 6.806], [1.217, 0.791, 8.143], [7.903, 4.78, 11.575], [1.856, 8.238, 7.324], [1.245, 3.245, 16.124], [0.775, 10.286, 9.355], [8.982, 2.022, 6.525], [10.392, 9.069, 8.775], [5.256, 4.805, 11.996], [5.466, 8.642, 9.785], [1.392, 5.443, 13.984], [2.26, 1.358, 7.04], [3.602, 4.779, 7.309], [3.718, 9.927, 8.533], [9.509, 10.35, 11.572], [2.317, 4.683, 5.118], [8.018, 2.469, 10.397], [4.696, 1.802, 13.378], [7.567, 8.204, 8.365], [1.594, 2.268, 5.891], [10.159, 4.002, 5.28], [4.715, 6.122, 5.388], [6.066, 3.047, 6.194], [2.653, 4.083, 11.821], [5.77, 0.815, 9.831], [0.318, 7.854, 7.799], [0.245, 6.421, 8.573], [1.761, 9.286, 10.206], [8.157, 9.908, 6.264], [8.041, 1.266, 15.309], [4.162, 3.597, 8.251], [9.654, 0.412, 13.057], [3.521, 9.737, 12.608], [7.372, 3.883, 5.67], [3.384, 2.216, 7.852], [7.768, 0.681, 8.406], [3.17, 9.232, 7.157], [5.41, 7.195, 6.398], [4.152, 3.966, 9.781], [6.614, 6.555, 10.432], [1.148, 8.418, 11.464], [5.585, 6.609, 7.913], [2.811, 0.039, 6.264], [3.909, 10.257, 11.157], [9.612, 7.793, 6.678], [8.996, 4.578, 7.554], [4.389, 8.449, 6.466], [5.712, 3.369, 7.766], [4.595, 8.66, 13.127], [4.019, -0.518, 23.165], [1.539, 8.31, 19.989], [5.492, -0.517, 21.78], [2.865, 9.738, 19.483], [2.727, 8.239, 23.537], [8.012, 6.481, 21.586], [7.045, 8.311, 19.877], [3.503, 5.007, 18.907], [8.417, 3.58, 16.341], [8.015, 2.982, 21.587], [9.416, 1.276, 19.896], [4.02, 2.982, 23.168], [6.604, 4.735, 22.072], [9.193, 2.148, 17.649], [7.714, 7.347, 15.466], [5.487, 6.483, 21.778], [-0.08, 1.232, 23.588], [-0.08, 8.233, 23.59], [4.209, 7.798, 14.818], [7.549, 9.081, 14.488], [8.171, 2.871, 19.388], [8.136, 7.544, 17.446], [6.865, 4.518, 19.961], [2.766, -0.517, 21.579], [5.167, 8.231, 23.593], [2.802, 8.913, 15.378], [9.272, 2.982, 23.168], [6.839, 1.304, 19.861], [1.353, 4.737, 22.066], [4.36, 2.602, 18.844], [2.353, 4.422, 15.894], [5.131, 4.686, 16.461], [1.357, 1.234, 22.065], [0.236, 6.485, 21.775], [-0.021, -0.272, 16.401], [6.607, 1.232, 22.073], [3.725, 7.908, 18.772], [4.445, 0.814, 16.362], [2.033, 6.522, 19.142], [5.358, 4.496, 18.378], [5.492, 2.983, 21.781], [8.635, 4.6, 18.192], [1.356, 8.235, 22.063], [0.241, -0.516, 21.774], [-0.082, 4.734, 23.59], [5.165, 4.734, 23.594], [9.645, 7.94, 15.404], [2.516, 3.178, 19.428], [9.269, 6.483, 23.168], [8.018, 9.976, 21.587], [2.104, -0.07, 17.766], [1.204, 6.814, 11.396], [6.947, -0.431, 17.826], [8.09, -0.382, 19.533], [2.764, 2.985, 21.584], [9.274, -0.52, 23.167], [7.978, 4.735, 23.541], [7.98, 1.235, 23.542], [10.236, 8.075, 17.381], [2.724, 4.738, 23.537], [4.426, 3.112, 14.241], [6.171, 1.172, 13.711], [6.605, 8.233, 22.071], [2.76, 6.492, 21.582], [0.239, 2.985, 21.775], [2.728, 1.235, 23.536], [4.016, 6.484, 23.166], [5.168, 1.232, 23.594], [8.101, 6.314, 19.236], [1.704, 1.224, 19.882], [7.978, 8.232, 23.544], [2.633, 0.313, 15.885], [4.747, -0.341, 19.071], [5.676, 7.835, 16.134], [9.823, 9.583, 18.737], [6.591, 6.339, 13.355], [10.27, 3.767, 15.752], [7.102, 3.182, 14.6], [3.578, 0.582, 13.598], [0.176, 0.932, 18.261], [9.162, 10.091, 14.817], [6.082, 6.368, 18.48], [5.582, 1.157, 17.954], [2.447, 5.242, 14.822], [1.617, 1.914, 15.292], [10.076, 8.817, 11.642], [1.43, 7.052, 17.364], [5.665, 4.679, 14.644], [0.975, 4.963, 12.162], [7.576, 5.342, 15.604], [7.09, 1.809, 14.502], [5.663, 8.307, 18.226], [3.663, 5.888, 14.531], [9.968, 6.865, 19.067], [1.298, 4.711, 19.958]]}, "run_times": ["melt and quench of 2 cells with the learned potential PET-MAD, 64 runs (167 atoms): 2,121 to 6,222 s each on 4 vCPUs (AMD EPYC, Intel Xeon).", "r²SCAN relaxation, 128 runs (167 atoms): 126 to 1,137 s each on 16 vCPUs (AMD EPYC, Intel Xeon).", "HSE06 single point, 4 runs (167 atoms): 639 to 1,405 s each on 16 vCPUs (AMD EPYC, Intel Xeon)."]}